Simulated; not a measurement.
{"formula": "Rb2Cu(SO4)2·6H2O", "space_group": "P2_1/c", "property": "refractive index and optical absorption", "method": {"name": "r²SCAN by independent particles, moved to HSE06's gap, without excitons, local fields, phonons or spin–orbit coupling", "program": "dft", "known_error": "We have no test on magnets, and in our tests on 54 other crystals with direct gaps over 1.2 eV, it missed the refractive index measured below the gap by 3% on average."}, "notes": ["The onsets share the error of HSE06's gap. In our tests on nine magnetic oxides of copper, HSE06's gap was always wider than the measured one, by 1.4 eV on average.", "The remaining notes are on the crystal's structure and ground state.", "r²SCAN can choose the wrong magnetic order, or give one to a crystal that really has none."], "caution": "Some of these results are doubtful; see the notes after them.", "values": {"refractive_index_at_long_wavelengths": 1.47, "electronic_permittivity": 2.16, "refractive_index_at_589_nm": 1.48, "birefringence_at_long_wavelengths": 0.008, "birefringence_at_589_nm": 0.008, "abbe_number": 99, "onset_of_direct_absorption_at_1_per_μm_eV": 5.83, "onset_above_band_gap_eV": 1.28, "onset_of_direct_absorption_at_10_per_μm_eV": 9.86, "direct_absorption_at_589_nm_per_μm": 0, "efficiency_of_an_ideal_solar_cell_0.5_μm_thick_by_direct_absorption_percent": 0.0}, "measured": ["Measured: refractive index 1.504 (monoclinic, greatest principal value).", "Measured: refractive index 1.5008 (single crystal, at 656 nm, greatest principal value).", "Measured: refractive index 1.489 (monoclinic, least principal value).", "Measured: size of the birefringence 0.015 (monoclinic Tutton's salt, single crystal, at 589 nm)."], "structure": {"cell": {"a": 6.212, "b": 12.287, "c": 9.237, "beta": 105.03}, "sites": [["Rb", "4e", 0.3476, 0.1509, 0.6171], ["Cu", "2a", 0, 0, 0], ["H", "4e", 0.01, 0.6919, 0.6723], ["H", "4e", 0.082, 0.1238, 0.2297], ["H", "4e", 0.077, 0.6015, 0.7935], ["H", "4e", 0.3102, 0.6398, 0.5337], ["H", "4e", 0.3136, 0.091, 0.1967], ["H", "4e", 0.3262, 0.5599, 0.403], ["S", "4e", 0.2744, 0.6378, 0.1122], ["O", "4e", 0.0254, 0.1175, 0.8041], ["O", "4e", 0.0553, 0.6683, 0.1373], ["O", "4e", 0.1576, 0.1119, 0.1498], ["O", "4e", 0.2433, 0.5727, 0.9743], ["O", "4e", 0.2867, 0.5634, 0.4998], ["O", "4e", 0.402, 0.5712, 0.2414], ["O", "4e", 0.4047, 0.7374, 0.1025]], "relaxed_in": "r²SCAN", "starting_structure": "a measured one from the Crystallography Open Database"}, "ground_state": {"method": "r²SCAN", "program": "dft", "energy_above_hull_meV_per_atom": 0, "magnetic_order": "ferromagnetic", "kind_of_order_is_decided_in_this_method": false}, "notes_on_the_results": {"notes": ["Every transition is moved up by 3.08 eV, which makes the least direct gap 4.56 eV, as in HSE06. That is also its band gap, to within 0.02 eV.", "The transition across r²SCAN's least direct gap, at Γ, is forbidden or nearly so: its Kane energy 2|p|²/m is under 0.01 eV. No transition at that point up to 3.0 eV higher has a mean Kane energy of 1 eV.", "Direct absorption that is under 1 per μm, but can still matter in a thick piece, begins at the least direct gap of 4.56 eV.", "The polarisations' onsets lie close together: their spread, from where one reaches 1 per μm to where all do, is 0.05 eV.", "Up to 12 eV, the mean ε₂, smoothed by 0.1 eV, has peaks of 0.24 at 7.9 eV and 0.53 at 10.0 eV.", "The shift exceeds the gap that it corrects, so the strength of the absorption near the edge is uncertain. Where that absorption is strong, the index is uncertain too, even at long wavelengths. In a magnet one shift for all transitions is crude, and those within an ion's own shell, which colour many such crystals, are missing.", "The remaining notes are on the crystal's structure and ground state.", "The magnetic order is undecided, since the lowest states are too close to rank with confidence.", "Without a U, the gap in r²SCAN of a compound with moments on an open d shell can be several times too narrow."]}, "run_times": {"this_property": ["HSE06 single point with band energies (62 atoms, 12 k-points, bands at 7 k-points, spin-polarised): 78 s on 32 vCPUs (AMD EPYC).", "r²SCAN single point with independent-particle optics (62 atoms, 63 k-points, 305 bands, k·p interpolation between the k-points, spin-polarised): 2.6 min on 16 vCPUs (AMD EPYC).", "r²SCAN single point with independent-particle optics (62 atoms, 63 k-points, 1 k-point for the optics, 75 empty bands, spin-polarised): 1.9 min on 16 vCPUs (AMD EPYC).", "Together these used 1.9 vCPU-hours."]}}